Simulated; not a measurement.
{"formula": "Mg4P6N12S", "space_group": "I-43m", "property": "point defect", "of": {"defect": "C on N's site"}, "method": {"name": "r²SCAN supercell at one k-point, searched from several starting structures in PBEsol, corrected for its size, and set against HSE06's band edges", "program": "VASP 6.6.1, with our DFT code for the band edges and the permittivity, and pydefect 0.10.1 for the correction", "known_error": "Twenty-four acceptors' levels were 0.26 eV from measured ones on average, and mostly too deep; formation energies were 0.5 eV off for Schottky and Frenkel pairs, nearly all in halides, and a like calculation of neutral oxygen vacancies was 0.8 eV off."}, "notes": ["The remaining notes are on the crystal's structure and ground state.", "The gap in r²SCAN is typically 20 to 30% too narrow, by our tests."], "caution": "Some of these results are doubtful; see the notes after them.", "structure": {"cell": {"a": 8.285}, "sites": [["Mg", "8c", 0.1713, 0.1713, 0.1713], ["P", "12d", 0.25, 0.5, 0], ["N", "24g", 0.1428, 0.1428, 0.4173], ["S", "2a", 0, 0, 0]], "relaxed_in": "r²SCAN", "starting_structure": "a measured one from the Crystallography Open Database"}, "values": {"host_band_gap_eV": 6.35, "stable_charges": [1, 0, -1], "transition_levels": [{"charges": "+1/0", "above_valence_band_eV": 0.88, "below_conduction_band_eV": 5.48}, {"charges": "0/-1", "above_valence_band_eV": 2.69, "below_conduction_band_eV": 3.67}], "formation_energy_with_fermi_level_at_valence_band_top_eV": {"+3": 1.77, "+1": 1.51, "0": 2.39, "-1": 5.07}, "formation_energy_with_fermi_level_in_mid_gap_eV": 1.9, "growth_for_these_energies": {"favours_the_defect": "most", "chemical_potentials_from_elements_at_0_K_eV": {"C": 0.0, "N": -1.25}, "in_equilibrium_with": ["elemental C", "solid MgS from the Materials Project", "solid MgP₄ from the Materials Project", "solid Mg₂PN₃ from the Materials Project"]}, "unpaired_electrons": {"+1": 2, "0": 1, "-1": 0}, "capture_of_a_carrier": {"charge_before": 0, "captures": "electron", "zero_phonon_line_eV": 3.67, "relaxation_energy_eV": 0.83, "mean_phonon_energy_meV": 98, "huang_rhys_factor": 8.5, "classical_barrier_to_nonradiative_capture_eV": 2.41, "emission_peak_if_radiative_eV": 2.83, "emission_width_at_300_K_eV": 0.69}}, "ground_state": {"method": "r²SCAN", "program": "our DFT code", "energy_above_hull_meV_per_atom": 0, "magnetic_order": "none"}, "notes_on_the_results": {"notes": ["Charges from +3 to −1 were calculated, in a supercell of 92 atoms whose images lie 11.7 Å apart. There, at one mean-value k-point, away from Γ, VASP relaxed 16 defect structures with PBEsol, and then, with r²SCAN, the best at each charge that the defect held. A relaxation stops, often at its first step in the second functional, once it is predicted to gain under 4 meV more in the first or 8 meV in the second, and that gain is counted. One that runs out of steps may have up to 50 meV left. The size correction (after Kumagai and Oba) uses a static permittivity of 7.4.", "Aligned by the mean electrostatic potential, HSE06's valence-band top lies 0.66 eV below r²SCAN's, and its conduction-band bottom 0.17 eV above r²SCAN's, whose gap is 5.52 eV with the supercell's settings. Unless it is said below, a deep level stays put while those edges move, so its depth changes by that edge's shift.", "At a charge of −1, it has 2 P at 1.65 Å and 1 Mg at 2.06 Å, where N had 2 P at 1.63 Å and 1 Mg at 2.07 Å. At a charge of 0, with one unpaired electron and 69% of the atoms' spin on one C, it has 2 P at 1.72 Å and 1 Mg at 2.13 Å, where N had 2 P at 1.63 Å and 1 Mg at 2.07 Å. At a charge of +1, with two unpaired electrons and 57% of the atoms' spin on one C, it has 2 P at 1.74 Å and 1 Mg at 2.33 Å, where N had 2 P at 1.63 Å and 1 Mg at 2.07 Å.", "At a charge of +3 it or the atoms near it can rearrange, but the best such structure that was found misses being stable by 0.26 eV where it comes nearest: it has 1 N at 1.35 Å, 1 P at 1.75 Å and 1 Mg at 2.17 Å, where N had 2 P at 1.63 Å and 1 Mg at 2.07 Å (of which 1 P is now 3.02 Å away), and lies 1.0 Å off the site.", "At a charge of 0 the defect can capture an electron from the conduction-band bottom, which frees 3.67 eV. The atoms then move, by 1.1 amu^½ Å in mass-weighted distance, and give 0.83 eV to phonons, so the emission peaks at 2.83 eV. Of that relaxation, 0.26 eV is the correction for the cell's size, mostly for the ions' polarisation beyond it. The motion and its forces are only those within the cell. By the forces that set off that motion, the phonons' mean energy is 98 meV, and so the Huang–Rhys factor is 8.5. That makes the band 0.67 eV wide at half its height in the cold, and 0.69 eV at 300 K. The two states' parabolas cross 2.4 eV up, which is the classical barrier to capture without light. Any error in HSE06's gap passes into these energies. Stiff modes rule the phonons' mean energy, so the Huang–Rhys factor is a lower bound. In our tests in GaN, this method's emission peaks were 0.15 to 0.9 eV too low.", "N₂ is taken as no richer than at 1000 K and 1 bar, and all else is at 0 K. With the Fermi level less than 1.28 eV below the conduction-band bottom its energy is below zero, so it would form until it had pushed the Fermi level back.", "The size correction reaches 2.0 eV, so the energy at a charge of +3 is less sure. Each charge's spin was chosen at a k-point that splits degenerate levels, and in PBEsol unless another came close there, so a higher one may be the true one. Only the nearest neighbours are listed, so longer bonds may be left out. HSE06 often makes so wide a gap too narrow, by a few tenths of an eV or, in the widest, by over 2 eV, so levels may lie further from one edge or both than is given, and one just inside the true gap may be missed. The edges' error also passes into the formation energies of charged states, and of those with a shallow or localised carrier."]}, "run_times": {"this_property": ["Our DFT code, r²SCAN single point (23 atoms, 32 k-points): 11 s on 4 vCPUs (AMD EPYC).", "Our DFT code, HSE06 single point with band energies (23 atoms, 3×3×3 k-mesh, bands at 2 k-points): 33 s on 16 vCPUs (AMD EPYC).", "Our DFT code, r²SCAN single point with band energies (23 atoms, 4×4×4 k-mesh, bands at 4 k-points): 13 s on 4 vCPUs (AMD EPYC).", "Our DFT code, r²SCAN DFPT Γ-point phonons, permittivity and Born charges with their ground state (23 atoms, 32 k-points, further k-points of its own for the field's response): 92 s on 16 vCPUs (Intel Xeon).", "pydefect, finite-size charge corrections, 20 runs: 2 to 3 s each on 4 vCPUs, summing to 43 s.", "Its runs, timed or not, include those on the perfect crystal, and any on an element, but not those behind its hull of competing phases."]}}